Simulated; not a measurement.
{"formula": "Mg2PdAu2", "space_group": "C2/m", "property": "optical response and colour of a metal", "method": {"name": "r²SCAN", "program": "dft", "known_error": "In our tests on 21 metals, its reflectance near 633 nm missed the measured one by 4 percentage points in the median, but by 19 to 28 in copper, TiN and AuAl₂, and in an earlier test by 38 in VN."}, "notes": ["The spectrum is that of independent particles, without local fields or spin–orbit coupling. The free electrons' damping isn't calculated, but taken as 0.1 eV. The transitions between bands are smeared by 0.1 eV, and their lifetimes, which would smooth peaks and dips, are left out.", "A reflectance is a flat surface's at normal incidence, and the colour is that of its mirror reflection in daylight. They and ε are means over polarisations. The film is free-standing and has that mean ε, and the sunlight is AM1.5G. The sphere is far smaller than the wavelength, and a value for a range is a mean over photon energy.", "r²SCAN puts the filled d bands of Au too high, so any transitions from them begin too low, in a true metal by some tenths of an eV.", "The lowest plasmon is taken as the first energy at which ε₁ rises through zero with an ε₂ under 2, or under 5 if that zero is sharp."], "structure": {"cell": {"a": 7.67, "b": 4.52, "c": 5.411, "beta": 116.92}, "sites": [["Mg", "4i", 0.3941, 0, 0.187], ["Pd", "2a", 0, 0, 0], ["Au", "4i", 0.2069, 0, 0.62]], "relaxed_in": "r²SCAN", "starting_structure": "a calculated one from the Alexandria database"}, "values": {"unscreened_plasma_energy_of_free_electrons_eV": 6.34, "least_unscreened_plasma_energy_over_polarisations_eV": 5.48, "polarisation_of_plasmon_and_onset": "in the direction in which the crystal conducts best", "lowest_plasmon_eV": null, "interband_onset_eV": null, "reflectance_percent": {"450 nm": 55, "550 nm": 70, "633 nm": 74, "650 nm": 75}, "permittivity_at_633_nm": {"ε1": -13, "ε2": 8.6}, "interband_ε2": {"0.5 eV": 65, "0.75 eV": 72, "1 eV": 52, "1.25 eV": 24, "1.5 eV": 13, "2 eV": 8.0, "3 eV": 6.8, "5 eV": 4.3}, "plasmonic_quality_−ε1/ε2_at_633_nm": 1.5, "colour_CIELAB": {"L*": 87, "a*": -1, "b*": 13, "C*": 13}, "sunlight_absorbed_by_an_opaque_piece_percent": 25, "daylight_through_a_10_nm_film_percent": 41, "width_of_hyperbolic_range_eV": 0.0, "absorption_of_a_small_sphere_in_water_um2_per_um3": {"400 to 700 nm": 29, "700 to 1350 nm": 2.8}, "mean_interband_ε2_from_800_to_2500_nm": 46}, "ground_state": {"method": "r²SCAN", "program": "dft", "energy_above_hull_meV_per_atom": 54, "magnetic_order": "none"}, "notes_on_the_results": {"notes": ["The free electrons' plasma energy is 6.34 eV (6.8 along a, 6.7 along b and 5.5 perpendicular to the ab plane). The plasmon is given for light polarised in the direction in which the crystal conducts best. That polarisation's ε₁ first rises through zero at 7.13 eV, but with an ε₂ of 2.9 that is too damped to count as a plasmon. With such a loss a zero counts only if its width is under a fifth of its energy, and this one's width is more than that energy. That polarisation has no plasmon up to 24 eV.", "Up to 8 eV, the mean ε₂ of the transitions between bands has a local peak of 73 at 0.7 eV. For light polarised in the direction in which the crystal conducts best, the ε₂ of the transitions between bands is already over 1 at 0.3 eV, the lowest energy that is looked at, so no onset is given.", "At 633 nm, by axis, ε is −17 + 7.3i along a, −17 + 7.0i along b and −5.0 + 11i perpendicular to the ab plane. Depending on the polarisation, the reflectance runs from 55 to 84%, a contrast of 29 points.", "The absorption of a small sphere of it in water has no strong, clear peak between 0.5 and 5 eV, but rises to 105 μm² per μm³ by 5 eV. The sphere's plasmon needs ε₁ near −3.5 and a small ε₂.", "From 7.14 eV to 7.54 eV, ε₁ is negative for one polarisation and positive for another. But to count as hyperbolic it has to be larger in size than ε₂ in both, and no such range is 0.05 eV wide. Within that stretch it comes nearest at 7.43 eV, where ε is −0.07 + 2.8i along b and 0.06 + 2.7i nearly perpendicular to the bc plane."]}, "run_times": {"this_property": ["r²SCAN single point with independent-particle optics (5 atoms, 800 k-points, 71 bands, k·p interpolation between the k-points): 68 s on 4 vCPUs (AMD EPYC)."]}}